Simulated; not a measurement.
{"formula": "BaHfRuO6", "space_group": "P312", "property": "orbital make-up of the electronic states", "method": {"name": "r²SCAN, with Löwdin's projections of the states", "program": "our DFT code", "known_error": "In our tests on 61 crystals, our DFT code and VASP agreed within 0.05 eV on a centre and 1 point on a share nine times in ten, but another choice of orbitals often changes a share by 10 to 60% of itself, and typically moves a centre by 0.1 eV, or by 0.3 for an early metal's d and 0.7 for a metal's p."}, "notes": ["Our DFT code projects the states on free atoms' orbitals, made orthogonal by Löwdin's method, and our own script averages over energy, so counts and shares are approximate.", "A shell's centre is the mean energy of the middle 80% of its filled states, over all its element's atoms, and its marks are the means around their 10% and 90% points. Its count includes its share of the bonds, so a formally empty shell has one too.", "What a shell has below the lowest energy that is counted, as in the 2s bands of N, O and F, is left out, so its count can be short.", "Energies are from the valence-band top, and states are counted down to −12 eV, or −17 for Ba 5p. A shell may have gaps between its marks, so its centre is a mean and needn't be a level. Weight in a distant band can pull a mark far out, and the centre too.", "The shares of the highest filled and the lowest empty state are means over any states that are degenerate with them. Those within 0.3 eV can differ, since a flatter band nearby can outweigh that state.", "The rest of the states lies in shells that aren't named, such as most elements' outer s, or in no orbital, as between the atoms. Most metals' empty p shells aren't projected on, so their neighbours' counts and shares take in part of that weight.", "The empty d shell of Ba is projected on for the shares, and not for the counts.", "The d shell of Ba is wide enough to take in part of the neighbours' states, so its weight in the filled states can be too high.", "These states are calculated without spin–orbit coupling, which would split Ba 5p and Hf 5d.", "The remaining notes are on the crystal's structure and ground state.", "The magnetic orders were compared without spin–orbit coupling, which is strong on Ru, and can change which is lowest.", "r²SCAN can choose the wrong magnetic order, or give one to a crystal that really has none."], "caution": "The crystal's structure or ground state is in some doubt; see the notes after the results.", "structure": {"cell": {"a": 5.355, "c": 5.682}, "sites": [["Ba", "1a", 0, 0, 0], ["Hf", "1d", "1/3", "2/3", 0.5], ["Ru", "1f", "2/3", "1/3", 0.5], ["O", "6l", 0.3998, 0.0212, 0.6957]], "relaxed_in": "r²SCAN", "starting_structure": "a calculated one from the Alexandria database"}, "values": {"filled_shells": {"Ba 5p": {"electrons_per_atom": 5.9, "centre_eV": -10.91, "lower_mark_eV": -11.0, "upper_mark_eV": -10.0}, "Hf 5d": {"electrons_per_atom": 1.7, "centre_eV": -3.69, "lower_mark_eV": -5.8, "upper_mark_eV": -1.6}, "Ru 4d": {"electrons_per_atom": 5.4, "centre_eV": -4.93, "lower_mark_eV": -6.1, "upper_mark_eV": -0.7}, "O 2p": {"electrons_per_atom": 4.9, "centre_eV": -2.79, "lower_mark_eV": -5.5, "upper_mark_eV": -1.1}}, "shares_within_0.3_eV_of_the_valence_band_top_percent": {"O 2p": 57, "Ru 4d": 37, "Hf 5d": 2, "Ba 5d": 2, "the rest": 3}, "shares_within_0.3_eV_of_the_conduction_band_bottom_percent": {"O 2p": 54, "Ru 4d": 39, "Hf 5d": 2, "Ba 5d": 2, "the rest": 3}, "shares_of_the_highest_filled_state_percent": {"O 2p": 60, "Ru 4d": 35, "Hf 5d": 2, "the rest": 3}, "shares_of_the_lowest_empty_state_percent": {"O 2p": 48, "Ru 4d": 43, "Hf 5d": 2, "Ba 5d": 1, "the rest": 5}, "other_spins_edge_below_the_valence_band_top_eV": 0.74, "other_spins_edge_above_the_conduction_band_bottom_eV": 0.68, "top_and_bottom_have_opposite_spins": false}, "ground_state": {"method": "r²SCAN", "program": "our DFT code", "energy_above_hull_meV_per_atom": 115, "magnetic_order": "ferromagnetic", "kind_of_order_is_decided_in_this_method": false}, "notes_on_the_results": {"notes": ["The highest energy at which Ba 5p holds most of the states is −10.79 eV, and the next band begins 0.25 eV above that.", "The remaining notes are on the crystal's structure and ground state.", "The magnetic order is undecided, since the lowest states are too close to rank with confidence.", "A distortion to a lower symmetry strains the crystal by up to 1.4% and shifts atoms by up to 0.04 Å, which is averaged out in the structure that is given.", "Without a U, the gap in r²SCAN of a compound with moments on an open d shell can be several times too narrow."]}, "run_times": {"this_property": ["Our DFT code, r²SCAN single point with density of states, 2 runs (9 atoms, 384 k-points, 1,440-point k-mesh for the density of states, spin-polarised): 86 s each on 16 vCPUs (AMD EPYC).", "Of these, the runs added for the analysis of the shells (methods run: r²SCAN) used 23 vCPU-minutes.", "Of these, the runs added for the analysis of the band edges (methods run: r²SCAN) used 23 vCPU-minutes.", "A calculation may also rest on runs that weren't added for it."]}}